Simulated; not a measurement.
{"material": "amorphous La₇₆Ti₂₄ oxide", "family": "amorphous high-κ oxides", "design": {"base": "La", "second": "Ti", "second_percent": 24, "third": null, "third_percent": 0, "fourth": null, "fourth_percent": 0, "nitrogen": 0}, "nominal_atomic_percent": {"La": 29.01, "O": 61.83, "Ti": 9.16}, "method": "One cell of this glass, which learned potentials quenched from the melt and DFT then relaxed. One cell's values scatter about the glass's. Springs kept the hot anions from pairing. So fast a quench leaves more disorder than a real glass has, and the composition may really crystallise or unmix. VASP then calculated the cells in r²SCAN+rVV10 at one k-point, without spin. A cell counts as relaxed if no force is over 0.15 eV/Å. A learned potential proposes how the ions follow a strain or a field, and directions in which it slides are pinned. That can leave one cell's modulus a fifth too high. The moduli are Voigt's averages, an upper bound. Neighbours are counted within 1.32 times the cation's usual distance to its three nearest anions, and their means are over the cations. The mean bond length averages each kind of bond's median. The formation energy is from the elements' crystals and molecules, whose runs had their own cutoff and k-meshes, with no correction. The electrons' responses are plain r²SCAN's. The spectrum is of independent electrons on a finer mesh, with the empty bands raised by HSE06's shift. Tauc's line is fitted where α is 30,000 to 200,000 per cm, and no gap is given where it ends well below the cells' lowest transitions. The index is at 633 nm, from ε∞ in a finite field, with that spectrum's dispersion.", "check_against_measurements": {"summary": "Against measurements on dense films and bulk glasses of oxides and oxynitrides, this method's mean error, and its root-mean-square error in a change, were: density 1% low and 5% (45 cases); Young's modulus 18% low and 21% (29 cases); index 1% high and 3% (34 cases); dielectric constant κ 3% low and 37% (76 cases); Tauc gap 13% low and 23% (31 cases, and 1 with no value). Over amorphous materials of all sorts, they were 1% high and 2% for 50 bond lengths, and 1% high and 13% for 53 coordination numbers. No formation energy or thermal conductivity was compared.", "properties": {"density": {"bar": "met", "least_change_taken_as_resolved": "12%"}, "Young's modulus": {"bar": "missed, with an error in a change of 21% (23% among films), against a bar of 11% and 64% for predicting no change", "least_change_taken_as_resolved": "26%"}, "refractive index": {"bar": "missed, with an error in a change of 4.1% among films, against a bar of 3.5% and 19% for predicting no change", "least_change_taken_as_resolved": "7%"}, "dielectric constant κ": {"bar": "missed, with an error in a change of 37% (45% among films), against a bar of 15% and 90% for predicting no change", "least_change_taken_as_resolved": "57%"}, "Tauc gap": {"bar": "missed, with an error in a change of 23%, against a bar of 9% and 39% for predicting no change", "least_change_taken_as_resolved": "26%"}, "mean bond length": {"bar": "missed, with an error in a change of 2.7% among films, against a bar of 2% and 22% for predicting no change", "least_change_taken_as_resolved": "4%"}, "mean coordination number": {"bar": "missed, with an error in a change of 13% (15% among films), against a bar of 10% and 69% for predicting no change", "least_change_taken_as_resolved": "17%"}}}, "known_limit": "In the comparison with measurements, five of nine films with much La or Zr had a calculated κ of 1.6 to 1.8 times the measured one, though two of LaLuO₃ had a third too little. So a rise in κ that comes from adding either may not be real.", "atoms_in_the_cell": {"La": 28, "O": 60, "Ti": 9}, "density_g_per_cm3": 5.685, "youngs_modulus_gpa": 86.373, "mean_coordination": 6.324, "mean_bond_length_angstrom": 2.359, "formation_energy_ev_per_atom": -3.666, "static_dielectric_constant": 24.057, "refractive_index": 2.077, "tauc_gap_ev": 4.813, "bulk_modulus_gpa": 90.885, "shear_modulus_gpa": 32.19, "electronic_dielectric_constant": 4.166, "hse06_gap_between_levels_at_gamma_ev": 4.833, "failures": [], "structure_from_the_learned_potential": {"cubic_cell_side_angstrom": 11.579, "positions_angstrom": {"La": [[1.438, 0.204, 5.361], [7.243, 6.961, 10.283], [10.378, 4.557, 9.997], [7.261, 2.226, 8.343], [4.734, 6.415, 7.326], [2.071, 7.821, 5.66], [1.934, 3.004, 7.934], [4.871, 5.425, 2.374], [10.148, 7.544, 7.491], [3.808, 8.481, 10.641], [8.978, 10.758, 7.037], [1.342, 6.918, 1.754], [10.717, 9.123, 3.881], [1.43, 10.777, 1.239], [8.602, 6.174, 2.029], [1.978, 3.221, 1.252], [7.252, 2.93, 0.41], [7.344, 3.664, 4.688], [11.362, 4.748, 4.4], [7.542, 9.793, 1.596], [7.225, 7.958, 4.931], [4.796, 1.497, 2.644], [10.304, 1.137, 10.518], [4.205, 4.536, 10.589], [10.598, 8.858, 10.851], [1.488, 10.357, 8.597], [4.442, 0.888, 10.683], [9.881, 1.195, 3.509]], "O": [[0.431, 7.107, 4.085], [5.102, 0.013, 4.45], [11.219, 5.299, 1.974], [3.165, 9.87, 4.207], [6.502, 5.568, 0.582], [8.644, 8.251, 3.048], [8.331, 10.916, 3.757], [6.872, 5.78, 3.641], [0.114, 11.263, 3.264], [2.921, 2.619, 10.162], [3.466, 10.619, 6.825], [8.706, 10.765, 11.149], [2.841, 2.204, 5.551], [6.524, 0.058, 9.16], [6.008, 0.683, 0.853], [9.459, 0.977, 8.318], [5.816, 2.856, 10.111], [0.7, 9.602, 5.83], [2.865, 1.052, 1.32], [10.472, 0.813, 5.81], [9.158, 4.531, 0.471], [0.24, 10.954, 10.879], [9.294, 3.83, 3.313], [8.14, 9.05, 8.941], [5.046, 6.596, 9.6], [3.162, 4.957, 6.297], [0.162, 3.224, 6.149], [0.661, 6.685, 7.215], [11.096, 6.769, 9.625], [9.414, 1.883, 1.229], [6.454, 4.312, 7.004], [7.069, 1.7, 3.479], [8.602, 2.791, 10.133], [5.778, 8.802, 2.868], [3.318, 7.145, 3.336], [6.996, 6.924, 7.137], [3.129, 9.03, 1.378], [4.692, 8.212, 5.704], [9.021, 3.409, 6.983], [6.594, 10.184, 5.901], [4.673, 3.371, 1.202], [11.518, 3.14, 0.046], [3.156, 10.585, 10.277], [1.229, 0.784, 7.611], [11.302, 2.819, 8.757], [7.546, 1.176, 6.062], [2.948, 5.504, 0.762], [4.964, 3.652, 4.106], [9.017, 5.81, 5.726], [9.288, 8.841, 5.784], [8.687, 5.717, 8.796], [6.212, 9.248, 11.026], [2.151, 5.232, 9.251], [8.607, 7.879, 0.312], [0.072, 2.724, 2.753], [2.791, 7.925, 8.231], [11.556, 8.83, 1.529], [1.54, 7.962, 10.6], [10.843, 9.527, 8.494], [2.259, 4.339, 3.502]], "Ti": [[1.396, 6.827, 8.996], [7.347, 10.272, 10.001], [10.454, 2.26, 7.119], [10.404, 3.51, 1.524], [4.635, 10.111, 5.652], [3.964, 8.781, 2.976], [3.296, 3.794, 4.902], [7.985, 5.35, 7.147], [6.946, 0.18, 4.715]]}}, "structure_relaxed_by_dft": {"cubic_cell_side_angstrom": 11.554, "positions_angstrom": {"La": [[1.423, 0.214, 5.312], [7.229, 6.945, 10.268], [10.361, 4.54, 9.963], [7.25, 2.229, 8.324], [4.733, 6.409, 7.32], [2.061, 7.82, 5.66], [1.932, 3.007, 7.9], [4.862, 5.423, 2.377], [10.119, 7.521, 7.467], [3.781, 8.434, 10.621], [8.969, 10.737, 7.019], [1.347, 6.911, 1.776], [10.677, 9.128, 3.863], [1.443, 10.738, 1.228], [8.576, 6.168, 2.026], [1.955, 3.232, 1.325], [7.257, 2.91, 0.427], [7.317, 3.65, 4.682], [11.293, 4.771, 4.417], [7.513, 9.803, 1.587], [7.213, 7.948, 4.917], [4.783, 1.481, 2.64], [10.285, 1.13, 10.503], [4.185, 4.493, 10.559], [10.57, 8.84, 10.83], [1.479, 10.353, 8.568], [4.458, 0.857, 10.66], [9.849, 1.219, 3.495]], "O": [[0.408, 7.104, 4.093], [5.095, 0.021, 4.443], [11.223, 5.282, 1.95], [3.15, 9.882, 4.186], [6.488, 5.555, 0.603], [8.635, 8.236, 3.043], [8.327, 10.89, 3.748], [6.854, 5.775, 3.651], [0.112, 11.255, 3.23], [2.983, 2.557, 9.999], [3.451, 10.615, 6.827], [8.685, 10.743, 11.123], [2.862, 2.173, 5.513], [6.502, 0.057, 9.119], [6.015, 0.606, 0.889], [9.438, 0.975, 8.299], [5.826, 2.848, 10.106], [0.696, 9.595, 5.828], [2.832, 1.068, 1.345], [10.433, 0.811, 5.786], [9.15, 4.529, 0.456], [0.236, 10.937, 10.858], [9.256, 3.84, 3.29], [8.13, 9.028, 8.914], [5.028, 6.561, 9.598], [3.186, 4.91, 6.321], [0.161, 3.229, 6.108], [0.656, 6.645, 7.199], [11.056, 6.748, 9.603], [9.404, 1.874, 1.223], [6.431, 4.296, 7.001], [7.058, 1.699, 3.453], [8.59, 2.775, 10.114], [5.769, 8.769, 2.843], [3.309, 7.125, 3.363], [6.987, 6.903, 7.116], [3.127, 8.983, 1.388], [4.673, 8.214, 5.685], [9.02, 3.413, 6.978], [6.581, 10.181, 5.899], [4.649, 3.347, 1.19], [11.517, 3.128, 0.056], [3.149, 10.548, 10.261], [1.166, 0.793, 7.556], [11.288, 2.818, 8.733], [7.519, 1.21, 6.04], [2.971, 5.526, 0.757], [4.949, 3.645, 4.084], [9.027, 5.791, 5.713], [9.257, 8.822, 5.771], [8.664, 5.7, 8.776], [6.185, 9.22, 10.981], [2.104, 5.198, 9.249], [8.586, 7.862, 0.31], [0.064, 2.732, 2.773], [2.792, 7.885, 8.212], [11.526, 8.815, 1.526], [1.518, 7.957, 10.567], [10.823, 9.504, 8.468], [2.246, 4.348, 3.52]], "Ti": [[1.38, 6.801, 8.976], [7.328, 10.25, 9.968], [10.449, 2.245, 7.099], [10.391, 3.515, 1.519], [4.629, 10.111, 5.655], [3.96, 8.76, 2.991], [3.294, 3.781, 4.899], [7.974, 5.318, 7.131], [6.94, 0.186, 4.702]]}}, "run_times": ["melt and quench on the learned potential PET-MAD-S 1.6 (with VASP's single points, to correct its pressure), 6 runs (97 to 102 atoms): 7,246 to 12,924 s each on 4 vCPUs (AMD EPYC).", "r²SCAN+rVV10 relaxation in VASP, 6 runs (97 to 102 atoms): 504 to 4,913 s each on 16 vCPUs (AMD EPYC).", "r²SCAN response to a field in VASP, 4 runs (97 to 102 atoms): 2,452 to 7,219 s each on 16 vCPUs (AMD EPYC).", "r²SCAN+rVV10 force constants in VASP, 4 runs (97 to 102 atoms): 819 to 2,397 s each on 16 vCPUs (AMD EPYC, Intel Xeon).", "r²SCAN+rVV10 elastic constants in VASP, 6 runs (97 to 102 atoms): 1,994 to 6,605 s each on 16 vCPUs (AMD EPYC, Intel Xeon).", "HSE06 levels in VASP, 4 runs (97 to 102 atoms): 368 to 480 s each on 16 vCPUs (AMD EPYC, Intel Xeon).", "r²SCAN optical spectrum in VASP, 4 runs (97 to 102 atoms): 1,121 to 1,966 s each on 16 vCPUs (AMD EPYC)."]}